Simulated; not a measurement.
{"material": "amorphous SiO₂/largely crystalline HfO₂ with an oxide layer of Po", "family": "dipole layers between amorphous silica and largely crystalline hafnia", "design": {"dopant": "Po", "codopant": null, "share": 50}, "added_cations_1e14_per_cm2": {"Po": 7.26}, "method": "Learned potentials made this structure. NEP89 quenched the two films, and PET-MAD relaxed them, and then, with every mass set to 25 u, melted the middle of the stack at 5000 K, held it at 3200 K for 4.5 ps, cooled it to 1400 K in 9 ps and then to 100 K, and relaxed it. r²SCAN at 500 eV (PAW, Γ point, dipole correction) then relaxed it for up to 12 steps, towards 0.12 eV/Å. Atoms tagged 0 stayed where the potentials put them, and those tagged 2 moved as one body. The undoped stacks' and crystalline oxides' values were calculated beforehand in the DFT code, with the same PAW files. A threshold shift is the vacuum step of a blank, which is the same stack with a layer of HfO₂, less this stack's.", "check_against_measurements": "This method missed its check: for six elements, differences between mean shifts were 0.32 V off, where 0.25 was allowed and predicting no change gives 0.44. That supports a large change's direction, and not its size. The other quantities are unchecked. No measured shift was compared for Po.", "limits": "There is no silicon channel, gate metal or fixed charge, and the layer was put at the interface by hand. The potentials have no explicit long-range electrostatics. PET-MAD's energies favour large dipoles more than r²SCAN's do, so it probably exaggerates differences between layers. The slab's free faces can set its gap. The melt's height is fixed by an assumed volume for each oxide, which the added thickness mostly repeats.", "note": "This is one small glass. Its step scatters from glass to glass by 0.6 to 1.2 V, depending on the layer, so only the mean of many is a prediction. A state's shares are as the DFT code divides it among the atoms, and another division would give other shares.", "zero_of_the_shifts": "The blank only adds HfO₂ to HfO₂, which should shift nothing, yet its vacuum step lies 0.26 ± 0.05 V from that of the stack with no layer, for an unknown cause. So the zero of these shifts is unsure by about that much, and those from the blank were mostly more negative than the measured ones.", "threshold_shift_of_all_cells_V": {"mean": -0.785, "standard_error": 0.059, "cells": 126, "mean_from_the_stack_with_no_layer": -0.517}, "left_out_of_the_mean_because": "the gap was under 0.2 eV", "r2SCAN": {"vacuum_step_hafnia_less_silica_eV": 0.27, "slab_gap_eV": 0.029, "highest_filled_state_shares": {"O": 0.95, "Si": 0.0, "Hf": 0.04, "Po": 0.0}, "lowest_empty_state_shares": {"O": 0.44, "Si": 0.02, "Hf": 0.0, "Po": 0.53}, "threshold_shift_V": -1.441, "largest_force_left_eV_per_angstrom": 0.256, "dopants": {"Po": {"effective_coordination_number": 3.65, "oxygen_bond_angstrom": 2.094, "share_of_its_oxygens_on_Si": 0.44, "share_of_its_oxygens_on_Hf": 0.44}}, "Si_O_Si_bridges": 42, "oxygens_on_one_Si": 12, "O_O_bonds": 0}, "structure_from_the_learned_potentials": {"cell_angstrom": [10.5, 10.5, 29.0], "elements": "O O O O O Si Si O O O O O O O Si O O Si O O O Si Si Si Si O O Si O O O Si O Si O O O O O O O Si O O O Si O Si O O Si Si O O Si O Si O O Si Si O O O Si O Si O O Si O Si Hf Hf Hf Hf Hf O O O O Hf O O Hf O Hf Hf Hf O O O O Hf O Hf O O O O O O O O O O O O O O O Hf Hf O Hf O Hf O O O Hf O Hf O O O O Hf O Hf O Hf Hf Hf O O O O O O O O O Hf O O Po Po O O O O Po O Po O O Po O O Po O O O O Po O Po", "tags": "111011110011111000011110100010110000011011011000010000010010110001100001212121212122212122111222111222212211211212212212111122111111212212212211111111111111111111111111", "positions_angstrom": [[1.071, 8.669, 12.548], [2.374, 7.969, 10.265], [1.97, 4.754, 9.908], [6.349, 4.383, 5.504], [7.031, 8.743, 9.239], [2.301, 7.845, 11.874], [1.188, 5.046, 11.396], [7.883, 4.312, 11.481], [3.03, 7.819, 5.856], [0.044, 4.913, 8.234], [10.096, 0.204, 9.852], [6.06, 4.282, 13.984], [3.675, 8.232, 12.609], [0.31, 9.576, 14.952], [0.804, 10.023, 13.476], [4.617, 9.996, 6.025], [5.6, 1.878, 5.51], [1.66, 4.864, 8.291], [2.139, 3.711, 7.258], [0.96, 3.821, 12.41], [7.953, 6.936, 11.04], [7.967, 2.983, 10.576], [2.492, 9.113, 9.142], [7.954, 4.515, 5.768], [8.683, 5.699, 11.804], [3.749, 8.804, 8.205], [10.024, 2.492, 7.19], [2.183, 3.877, 5.638], [6.632, 2.878, 9.66], [4.959, 3.397, 7.584], [2.402, 6.742, 16.532], [9.277, 0.338, 11.279], [3.728, 3.622, 5.208], [8.817, 10.15, 5.904], [9.662, 0.844, 5.173], [1.021, 2.878, 5.042], [1.15, 9.013, 8.203], [2.032, 6.254, 12.092], [10.176, 5.614, 11.166], [2.187, 6.271, 7.696], [8.259, 9.557, 11.368], [3.53, 1.057, 10.781], [5.723, 0.973, 7.983], [9.579, 8.25, 9.471], [4.692, 0.342, 11.622], [6.803, 7.678, 8.055], [1.872, 5.429, 5.229], [10.202, 9.527, 8.687], [5.679, 7.827, 6.886], [10.183, 0.345, 12.602], [5.149, 3.364, 5.956], [10.038, 2.383, 5.562], [9.385, 9.998, 7.406], [8.171, 4.303, 7.384], [5.798, 0.552, 6.401], [4.149, 2.152, 9.728], [9.48, 3.697, 8.132], [8.848, 3.365, 5.022], [8.294, 1.632, 11.387], [4.233, 8.568, 6.691], [4.849, 5.103, 13.241], [9.224, 3.134, 9.583], [7.244, 10.468, 6.021], [8.555, 5.945, 5.252], [9.135, 7.288, 5.971], [2.674, 0.031, 9.836], [5.394, 2.343, 8.767], [8.223, 7.359, 7.33], [0.26, 7.228, 6.149], [1.817, 6.752, 6.184], [8.934, 8.699, 5.17], [8.21, 8.337, 10.322], [0.944, 1.339, 23.542], [5.117, 4.831, 19.897], [3.539, 3.09, 22.457], [10.257, 8.374, 19.715], [8.787, 6.59, 22.434], [3.725, 3.037, 20.206], [2.423, 4.838, 22.161], [6.241, 6.563, 20.07], [7.668, 4.84, 22.149], [2.843, 2.987, 18.23], [4.91, 3.094, 23.93], [7.352, 10.084, 23.967], [6.204, 1.338, 23.553], [4.507, 2.612, 15.993], [3.54, 6.591, 22.454], [7.748, 3.219, 18.784], [8.785, 10.089, 22.433], [2.096, 3.087, 23.978], [7.594, 6.214, 16.289], [2.761, 10.225, 16.268], [9.088, 4.904, 18.274], [6.204, 4.839, 23.55], [10.154, 3.089, 23.909], [0.949, 4.837, 23.544], [0.974, 6.701, 19.532], [3.901, 10.119, 20.404], [2.132, 3.883, 16.408], [4.949, 1.346, 21.971], [4.95, 8.34, 21.97], [7.353, 6.59, 23.965], [2.095, 6.59, 23.97], [6.316, 9.968, 20.007], [7.669, 8.339, 22.146], [10.196, 1.343, 21.952], [6.27, 3.145, 20.176], [10.434, 5.386, 15.374], [10.197, 8.343, 21.954], [5.506, 6.025, 11.999], [3.811, 4.126, 12.511], [6.206, 8.337, 23.549], [7.658, 6.58, 18.56], [7.352, 3.091, 23.967], [0.948, 8.34, 23.541], [5.517, 0.8, 14.304], [3.538, 10.093, 22.453], [4.908, 10.093, 23.925], [7.406, 3.018, 16.507], [2.094, 10.09, 23.974], [4.54, 0.572, 16.235], [8.977, 6.619, 20.274], [5.285, 1.223, 19.915], [9.019, 8.118, 18.132], [10.155, 6.591, 23.908], [4.908, 6.591, 23.93], [6.52, 4.81, 18.322], [5.042, 8.361, 19.822], [6.481, 0.01, 16.692], [2.696, 6.49, 18.502], [8.553, 6.001, 13.377], [10.31, 4.917, 19.857], [8.786, 3.09, 22.434], [7.735, 9.88, 18.506], [2.421, 1.342, 22.159], [10.197, 4.838, 21.956], [1.232, 1.743, 17.622], [2.424, 8.343, 22.16], [4.947, 4.844, 21.971], [4.237, 1.334, 18.17], [10.152, 10.095, 23.907], [7.668, 1.339, 22.155], [3.911, 4.813, 18.209], [0.851, 10.436, 16.845], [8.97, 9.877, 20.168], [7.598, 9.472, 14.256], [5.825, 4.226, 16.061], [4.796, 5.586, 10.138], [6.509, 8.253, 18.254], [9.133, 0.203, 16.904], [4.741, 8.949, 15.075], [3.716, 6.46, 20.349], [5.588, 9.594, 13.194], [0.903, 9.336, 18.42], [9.103, 6.862, 15.161], [0.419, 2.278, 14.761], [7.186, 1.342, 18.757], [2.28, 2.58, 13.453], [1.393, 4.134, 19.027], [2.141, 0.406, 13.59], [0.206, 3.49, 16.367], [2.408, 1.924, 11.528], [9.081, 3.276, 20.282], [3.754, 8.106, 18.36], [6.257, 6.319, 8.878], [3.057, 7.719, 14.922], [4.275, 6.073, 14.45], [7.835, 0.708, 15.33]]}, "structure_after_r2SCAN": {"cell_angstrom": [10.5, 10.5, 29.0], "elements": "O O O O O Si Si O O O O O O O Si O O Si O O O Si Si Si Si O O Si O O O Si O Si O O O O O O O Si O O O Si O Si O O Si Si O O Si O Si O O Si Si O O O Si O Si O O Si O Si Hf Hf Hf Hf Hf O O O O Hf O O Hf O Hf Hf Hf O O O O Hf O Hf O O O O O O O O O O O O O O O Hf Hf O Hf O Hf O O O Hf O Hf O O O O Hf O Hf O Hf Hf Hf O O O O O O O O O Hf O O Po Po O O O O Po O Po O O Po O O Po O O O O Po O Po", "tags": "111011110011111000011110100010110000011011011000010000010010110001100001212121212122212122111222111222212211211212212212111122111111212212212211111111111111111111111111", "positions_angstrom": [[1.156, 8.782, 12.349], [2.417, 7.855, 10.165], [2.007, 4.778, 9.892], [6.349, 4.383, 5.504], [7.064, 8.772, 9.215], [2.334, 7.848, 11.774], [1.205, 5.07, 11.358], [7.847, 4.344, 11.419], [3.03, 7.819, 5.856], [0.044, 4.913, 8.234], [10.087, 0.216, 9.839], [6.014, 4.011, 13.824], [3.727, 8.218, 12.45], [0.287, 9.304, 14.78], [0.814, 9.989, 13.41], [4.617, 9.996, 6.025], [5.6, 1.878, 5.51], [1.66, 4.864, 8.291], [2.139, 3.711, 7.258], [1.093, 3.854, 12.358], [7.991, 6.953, 11.02], [7.933, 2.985, 10.563], [2.487, 9.079, 9.123], [7.954, 4.515, 5.768], [8.706, 5.698, 11.769], [3.749, 8.804, 8.205], [10.024, 2.492, 7.19], [2.183, 3.877, 5.638], [6.554, 2.904, 9.694], [4.959, 3.397, 7.584], [2.144, 6.503, 16.321], [9.274, 0.353, 11.262], [3.728, 3.622, 5.208], [8.817, 10.15, 5.904], [9.662, 0.844, 5.173], [1.021, 2.878, 5.042], [1.15, 9.013, 8.203], [1.998, 6.292, 12.094], [10.181, 5.58, 11.097], [2.187, 6.271, 7.696], [8.26, 9.572, 11.349], [3.519, 0.998, 10.785], [5.723, 0.973, 7.983], [9.606, 8.247, 9.474], [4.728, 0.259, 11.539], [6.803, 7.678, 8.055], [1.872, 5.429, 5.229], [10.202, 9.527, 8.687], [5.679, 7.827, 6.886], [10.184, 0.344, 12.585], [5.149, 3.364, 5.956], [10.038, 2.383, 5.562], [9.385, 9.998, 7.406], [8.171, 4.303, 7.384], [5.798, 0.552, 6.401], [4.094, 2.122, 9.719], [9.48, 3.697, 8.132], [8.848, 3.365, 5.022], [8.276, 1.638, 11.376], [4.233, 8.568, 6.691], [5.0, 5.086, 13.173], [9.182, 3.109, 9.562], [7.244, 10.468, 6.021], [8.555, 5.945, 5.252], [9.135, 7.288, 5.971], [2.644, -0.029, 9.86], [5.346, 2.327, 8.765], [8.223, 7.359, 7.33], [0.26, 7.228, 6.149], [1.817, 6.752, 6.184], [8.934, 8.699, 5.17], [8.228, 8.349, 10.302], [0.923, 0.745, 23.28], [5.067, 4.284, 19.646], [3.518, 2.495, 22.195], [10.278, 7.771, 19.503], [8.766, 5.995, 22.172], [3.686, 2.496, 19.825], [2.401, 4.244, 21.899], [6.242, 5.979, 19.84], [7.646, 4.246, 21.887], [2.929, 2.456, 17.823], [4.889, 2.499, 23.668], [7.331, 9.489, 23.705], [6.183, 0.743, 23.291], [4.365, 2.164, 15.958], [3.519, 5.997, 22.192], [7.715, 2.651, 18.573], [8.764, 9.495, 22.171], [2.075, 2.492, 23.716], [7.492, 5.76, 16.118], [2.783, 9.42, 16.099], [9.074, 4.328, 18.014], [6.183, 4.245, 23.288], [10.133, 2.494, 23.647], [0.927, 4.242, 23.282], [0.985, 6.103, 19.285], [3.886, 9.521, 20.118], [2.132, 3.518, 16.006], [4.928, 0.751, 21.709], [4.928, 7.745, 21.708], [7.332, 5.995, 23.702], [2.074, 5.995, 23.708], [6.305, 9.424, 19.8], [7.647, 7.744, 21.884], [10.175, 0.748, 21.69], [6.236, 2.596, 19.93], [10.34, 5.189, 15.401], [10.176, 7.749, 21.692], [5.717, 6.198, 12.086], [4.111, 4.329, 12.005], [6.185, 7.742, 23.286], [7.648, 6.016, 18.346], [7.331, 2.496, 23.704], [0.927, 7.746, 23.279], [5.546, 0.498, 14.177], [3.516, 9.498, 22.191], [4.887, 9.498, 23.663], [7.309, 2.492, 16.262], [2.072, 9.496, 23.712], [4.545, 0.03, 16.02], [8.991, 6.017, 20.004], [5.263, 0.656, 19.672], [9.082, 7.511, 17.821], [10.134, 5.996, 23.646], [4.887, 5.996, 23.668], [6.477, 4.256, 18.061], [5.061, 7.786, 19.581], [6.463, -0.473, 16.5], [2.687, 5.978, 18.2], [8.634, 5.95, 13.342], [10.321, 4.332, 19.599], [8.764, 2.496, 22.172], [7.746, 9.337, 18.325], [2.4, 0.747, 21.897], [10.176, 4.243, 21.694], [1.393, 1.217, 17.148], [2.402, 7.749, 21.898], [4.926, 4.25, 21.709], [4.21, 0.687, 17.922], [10.131, 9.501, 23.645], [7.647, 0.744, 21.893], [3.904, 4.332, 17.882], [0.857, 9.903, 16.745], [8.962, 9.257, 19.922], [7.609, 9.033, 14.144], [5.775, 3.77, 15.923], [4.89, 5.515, 10.357], [6.562, 7.71, 18.055], [9.162, -0.325, 16.775], [4.81, 8.614, 14.847], [3.686, 5.897, 20.066], [5.591, 9.354, 12.984], [0.951, 8.855, 18.35], [9.004, 6.664, 15.225], [0.294, 2.328, 14.362], [7.178, 0.787, 18.53], [2.186, 2.51, 13.513], [1.292, 3.555, 18.505], [2.106, 0.392, 13.796], [0.18, 3.287, 16.2], [2.394, 1.771, 11.61], [9.092, 2.69, 19.999], [3.869, 7.497, 18.038], [6.188, 6.397, 8.928], [2.981, 7.562, 14.87], [4.21, 5.826, 14.364], [7.874, 0.236, 15.208]]}, "run_times": ["melt and quench of 2 cells with the learned potential PET-MAD, 64 runs (168 atoms): 2,073 to 5,626 s each on 4 vCPUs (AMD EPYC, Intel Xeon).", "r²SCAN relaxation, 128 runs (168 atoms): 518 to 2,267 s each on 16 vCPUs (AMD EPYC, Intel Xeon).", "HSE06 single point, 4 runs (168 atoms): 678 to 897 s each on 16 vCPUs (AMD EPYC)."]}